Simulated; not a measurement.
{"formula": "Au6In2Sb", "space_group": "P-3m1", "property": "relaxed structure and formation energy", "method": {"name": "r²SCAN", "program": "dft", "known_error": "On alloys and other crystals with few anions or none in our tests, it missed measured formation enthalpies by 0.05 eV per atom and volumes by 1.5% on average. Its competing phases and elements may have used any of our builds. Put on one zero, their energies agreed within 0.13 meV per atom in nine of ten, but about one magnetic run in fifty ended in another state."}, "notes": ["A learned potential took the relaxation's first steps, and DFT finished it. No distortion of lower symmetry was looked for, except any that an order of spins or orbitals brings, so the crystal may be unstable against one.", "The values with spin–orbit coupling rest on a further run, with no atom moved. All the others leave it out.", "The hull is built from a list of measured and predicted phases of these elements, in the same method. Most of those were relaxed by a learned potential and then loosely by DFT, which in a few left the potential's cell as it was.", "In our tests the cohesive energies of 22 transition metals missed by 0.4 eV per atom on average, and a compound carries its elements' errors in proportion.", "The states at the Fermi level are averaged over about 0.1 eV.", "A label such as Au1 counts that element's sites, in the structure's order.", "The formation energy is relative to fcc Au, tetragonal In and rhombohedral Sb.", "Our list of phases has no other structure of this formula, so none was compared."], "caution": "Some of these results are doubtful; see the notes after them.", "structure": {"cell": {"a": 4.944, "c": 8.887}, "sites": [["Au", "2c", 0, 0, 0.3318], ["Au", "2d", "1/3", "2/3", 0.0012], ["Au", "2d", "1/3", "2/3", 0.3345], ["In", "2d", "1/3", "2/3", 0.6589], ["Sb", "1a", 0, 0, 0]], "relaxed_in": "r²SCAN", "before_relaxation": {"source": "a calculated one from the Alexandria database", "space_group": "C2/m", "cell": {"a": 8.744, "b": 5.015, "c": 8.666, "beta": 96.24}, "sites": [["Au", "4i", 0.0549, 0, 0.3399], ["Au", "4i", 0.3361, 0, 0.0217], ["Au", "4i", 0.3875, 0, 0.363], ["In", "4i", 0.2794, 0, 0.6869], ["Sb", "2a", 0, 0, 0]]}}, "values": {"formation_energy_eV_per_atom": -0.086, "energy_above_hull_meV_per_atom": 51, "cohesive_energy_eV_per_atom": 3.18, "band_gap_eV": 0.0, "states_at_fermi_level_per_eV_per_atom": 0.36, "unenhanced_sommerfeld_coefficient_mJ_per_K2_per_mol_of_atoms": 0.86, "density_g_per_cm3": 13.53, "volume_Å3_per_atom": 20.91, "magnetic_order": "none", "formation_energy_with_spin_orbit_eV_per_atom": -0.08, "band_gap_with_spin_orbit_eV": 0.0, "states_at_fermi_level_with_spin_orbit_per_eV_per_atom": 0.38, "dimensions_of_bonding": 3, "is_polar": false, "nearest_neighbours_Å": {"Au–Au": 2.85, "Au–Sb": 2.85, "Au–In": 2.86}, "neighbours": {"Au1": "4 Au (3 at 2.85 and 1 at 2.99 Å), 3 In at 2.86 Å and 1 Sb at 2.95 Å", "Au2": "3 Sb at 2.85 Å, 4 Au (3 at 2.85 and 1 at 2.96 Å) and 1 In at 3.04 Å", "Au3": "4 Au (3 at 2.85 and 1 at 2.96 Å) and 4 In (3 at 2.86 and 1 at 2.88 Å)", "In": "8 Au (6 at 2.86, 1 at 2.88 and 1 at 3.04 Å) [hexagonal bipyramid]", "Sb": "8 Au (6 at 2.85 and 2 at 2.95 Å) [hexagonal bipyramid]"}, "lowest_mixture_of_other_formulas": [{"formula": "Au2InSb", "space_group": "P-6m2", "share_of_atoms": 0.444, "formation_energy_eV_per_atom": -0.167, "structure_is_by_analogy": true}, {"formula": "Au10In3", "space_group": "P6_3/m", "share_of_atoms": 0.289, "formation_energy_eV_per_atom": -0.131, "structure_is_from": "the Materials Project"}, {"formula": "Au5In", "space_group": "R32", "share_of_atoms": 0.267, "formation_energy_eV_per_atom": -0.095, "structure_is_from": "Alexandria"}], "energy_above_that_mixture_meV_per_atom": 51}, "notes_on_the_results": {"notes": ["The crystal's relaxation moved far from the starting structure.", "The crystal's relaxation began in space group C2/m with 9 atoms in the primitive cell, and ended within 0.03 Å of the higher symmetry of space group P-3m1.", "No lower state came from starting with parallel spins."]}, "run_times": {"relaxation_and_ground_state": ["The learned potential PET-MAD, first guess at the structure, which DFT may not use (9 atoms): 12 s on 4 vCPUs (AMD EPYC).", "r²SCAN single point, 4 runs (9 atoms): from 8 s (160 k-points, light settings) to 21 s (160 k-points, spin-polarised, light settings) on 4 vCPUs (AMD EPYC), summing to 59 s.", "r²SCAN relaxation, 3 runs (9 atoms): from 15 s (243 k-points, 6 steps) to 21 s (240 k-points, 11 steps) on 16 vCPUs (AMD EPYC), summing to 54 s.", "r²SCAN single point with band energies (9 atoms, 256 k-points, bands at 324 k-points): 20 s on 16 vCPUs (AMD EPYC).", "r²SCAN single point with density of states (9 atoms, 108 k-points, 864-point k-mesh for the density of states): 10 s on 16 vCPUs (AMD EPYC).", "r²SCAN+SOC single point with density of states (9 atoms, 108 k-points, 864-point k-mesh for the density of states): 50 s on 16 vCPUs (AMD EPYC).", "Together these used 40 vCPU-minutes."]}}